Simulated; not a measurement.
{"formula": "SrFeCoGe2", "space_group": "I-4m2", "property": "magnetic moments under pressure", "method": {"name": "r²SCAN, from cells of slightly less and more volume with the shape and atoms relaxed, at 0 K", "program": "dft", "known_error": "In our tests of r²SCAN on three strongly magnetic metals, the net moment's fall with pressure was within 12% of the measured one in two of them, but three times too small in YFe₂, and in 29 crystals whose d ln m/d ln V was 1 or more, another meta-GGA found no magnetic order in half, and typically differed by a factor of two in the rest."}, "notes": ["The remaining notes are on the crystal's structure and ground state.", "r²SCAN puts the magnetic metals Cr, Fe and Co too low in energy beside many of their compounds, so one that has been made can seem unstable, most of all where that element is among its competing phases.", "r²SCAN can give a metal moments that are too large, or that the real one lacks, and can choose the wrong order."], "caution": "The crystal's structure or ground state is in some doubt; see the notes after the results.", "structure": {"cell": {"a": 4.163, "c": 10.591}, "sites": [["Sr", "2a", 0, 0, 0], ["Fe", "2c", 0, 0.5, 0.25], ["Co", "2d", 0, 0.5, 0.75], ["Ge", "4e", 0, 0, 0.3622]], "relaxed_in": "r²SCAN", "starting_structure": "a calculated one from the Alexandria database"}, "values": {"log_moment_slope_with_log_volume": 0.69, "hydrostatic_bulk_modulus_GPa": 64.6}, "ground_state": {"method": "r²SCAN", "program": "dft", "energy_above_hull_meV_per_atom": 142, "magnetic_order": "antiferromagnetic"}, "notes_on_the_results": {"notes": ["With 2% less and more volume (steps of 0.02 in ln V), and the shape and atoms relaxed, in the same magnetic order, the pressure changes by +1.36 and −1.23 GPa, which is a bulk modulus of 64.6 GPa. Each 1% of volume changes a by 0.29% and c by 0.43%.", "The integral of the spin density's size, which is 0.90 μB per atom, changes by −1.37% when squeezed and by +1.38% when stretched, so d ln m/d ln V is 0.69.", "The remaining notes are on the crystal's structure and ground state.", "In its magnetic order, a distortion strains the crystal by up to 0.7%, which is averaged out in the structure that is given."]}, "run_times": {"this_property": ["r²SCAN relaxation in a fixed cell, 8 runs (10 atoms, 560 k-points, spin-polarised): from 30 s (2 steps) to 56 s (3 steps) on 16 vCPUs (AMD EPYC), summing to 5.7 min."]}}